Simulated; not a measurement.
{"formula": "RbAg2AsS4", "space_group": "I222", "property": "refractive index and optical absorption", "method": {"name": "r²SCAN+rVV10 by independent particles, moved to HSE06's gap, without excitons, local fields, phonons or spin–orbit coupling", "program": "dft", "known_error": "In our tests on 54 crystals with direct gaps over 1.2 eV, it missed the refractive index measured below the gap by 3% on average, while Abbe numbers were about a quarter too high, and absorption near the edge was often only half the measured."}, "notes": ["Local fields, which are strong in a molecule or a molecular ion, would lower the index most along its bonds, and can halve the birefringence.", "The onsets share the error of HSE06's gap. In our tests on 80 compounds of Cu or Ag, HSE06 missed the measured gap by 0.35 eV on average, and was usually too narrow.", "Coordinates of k are in the reciprocal axes of the conventional cell.", "The remaining notes are on the crystal's structure and ground state.", "r²SCAN+rVV10 puts Cu's and Ag's filled d levels too high, so such a compound's gap is typically 0.6 to 1.1 eV too narrow, and can close."], "caution": "Some of these results are doubtful; see the notes after them.", "values": {"refractive_index_at_long_wavelengths": 2.37, "electronic_permittivity": 5.62, "refractive_index_at_589_nm": 2.54, "refractive_index_at_589_nm_by_polarisation": {"along a": 2.59, "along b": 2.61, "along c": 2.42}, "birefringence_at_long_wavelengths": 0.144, "birefringence_at_589_nm": 0.188, "abbe_number": null, "onset_of_direct_absorption_at_1_per_μm_eV": 2.66, "onset_above_band_gap_eV": 1.02, "onset_of_direct_absorption_at_10_per_μm_eV": 3.07, "direct_absorption_at_589_nm_per_μm": 0.095, "efficiency_of_an_ideal_solar_cell_0.5_μm_thick_by_direct_absorption_percent": 7.7}, "structure": {"cell": {"a": 6.648, "b": 7.01, "c": 8.249}, "sites": [["Rb", "2a", 0, 0, 0], ["Ag", "4j", 0, 0.5, 0.197], ["As", "2c", 0, 0, 0.5], ["S", "8k", 0.1875, 0.1844, 0.3497]], "relaxed_in": "r²SCAN+rVV10", "starting_structure": "a calculated one from the Alexandria database"}, "ground_state": {"method": "r²SCAN+rVV10", "program": "dft", "energy_above_hull_meV_per_atom": 0, "magnetic_order": "none"}, "notes_on_the_results": {"notes": ["Every transition is moved up by 0.76 eV, which makes the least direct gap 1.72 eV, as in HSE06. The band gap in HSE06 is 1.65 eV, and without phonons nothing is absorbed between the two.", "The transition across r²SCAN+rVV10's least direct gap, at the zone-boundary point k = (0, 0, 1), is forbidden or nearly so: its Kane energy 2|p|²/m is under 0.01 eV. The first transition at that point whose mean Kane energy is 1 eV or more lies 1.75 eV higher.", "Direct absorption that is under 1 per μm, but can still matter in a thick piece, begins at the least direct gap of 1.72 eV.", "The polarisations' onsets lie close together: their spread, from where one reaches 1 per μm to where all do, is 0.06 eV.", "Up to 9 eV, the mean ε₂, smoothed by 0.1 eV, has peaks of 1.9 at 3.1 eV, 5.8 at 4.6 eV, 7.8 at 5.8 eV and 6.7 at 8.0 eV.", "Light of 589 nm lies above the direct gap, so the index there is the real part of a complex one, which we haven't tested and which can change fast with the wavelength. The mean index rises by 0.1800 from 656 to 486 nm, for an Abbe number of 8.6, which doesn't count, since the crystal absorbs at or near those wavelengths.", "Sunlight (AM1.5G) offers 24.1 mA/cm² above the band gap of 1.65 eV, of which a film 500 nm thick on a mirror, with no reflection at its front, absorbs 6.4 by direct transitions. With only the radiative loss of a perfect absorber with that gap, a film's efficiency would be 7.7%."]}, "run_times": {"this_property": ["HSE06 single point with band energies (8 atoms, 96 k-points, bands at 2 k-points): 38 s on 16 vCPUs (AMD EPYC).", "r²SCAN+rVV10 single point with independent-particle optics (8 atoms, 192 k-points, 48-point k-mesh for the optics, 79 bands, k·p interpolation between the k-points): 49 s on 4 vCPUs (Intel Xeon).", "r²SCAN+rVV10 single point with independent-particle optics (8 atoms, 192 k-points, 1 k-point for the optics, 13 empty bands): 24 s on 4 vCPUs (Intel Xeon).", "Together these used 15 vCPU-minutes."]}}